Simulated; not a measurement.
{"formula": "Cs2EuBr4", "space_group": "I4/mmm", "property": "relaxed structure and formation energy", "method": {"name": "r²SCAN+rVV10", "program": "dft"}, "notes": ["A learned potential took the relaxation's first steps, and DFT finished it. No distortion of lower symmetry was looked for, except any that an order of spins or orbitals brings, so the crystal may be unstable against one.", "The hull is built from a list of measured and predicted phases of these elements, in the same method. Most of those were relaxed by a learned potential and then loosely by DFT, which in a few left the potential's cell as it was.", "A label such as Br1 counts that element's sites, in the structure's order.", "The formation energy is relative to bcc Cs, distorted bcc Eu (antiferromagnetic in r²SCAN+rVV10) and solid Br₂.", "Our list of phases has no other structure of this formula, so none was compared.", "r²SCAN can make the volume of a compound of divalent Eu 5% too small.", "r²SCAN+rVV10 can choose the wrong magnetic order, or give one to a crystal that really has none."], "caution": "Some of these results are doubtful; see the notes after them.", "structure": {"cell": {"a": 5.814, "c": 18.002}, "sites": [["Cs", "4e", 0, 0, 0.3604], ["Eu", "2a", 0, 0, 0], ["Br", "4c", 0, 0.5, 0], ["Br", "4e", 0, 0, 0.1652]], "relaxed_in": "r²SCAN+rVV10", "before_relaxation": {"source": "a calculated one, made by putting other elements into a structure from the Materials Project or the Crystallography Open Database and relaxing it with the learned potential PET-OMat", "space_group": "I4/mmm", "cell": {"a": 5.948, "c": 18.421}, "sites": [["Cs", "4e", 0, 0, 0.3578], ["Eu", "2a", 0, 0, 0], ["Br", "4c", 0, 0.5, 0], ["Br", "4e", 0, 0, 0.1635]]}}, "values": {"formation_energy_eV_per_atom": -2.151, "energy_above_hull_meV_per_atom": 41, "cohesive_energy_eV_per_atom": 3.56, "band_gap_eV": 1.05, "gap_is_direct": true, "least_direct_gap_eV": 1.05, "density_g_per_cm3": 4.02, "volume_Å3_per_atom": 43.47, "magnetic_order": "ferromagnetic", "kind_of_order_is_decided_in_this_method": false, "net_moment_μB_per_formula_unit": 7.0, "dimensions_of_bonding": 3, "is_polar": false, "nearest_neighbours_Å": {"Eu–Br": 2.91, "Cs–Br": 3.51}, "neighbours": {"Cs": "9 Br (1 at 3.51, 4 at 3.84 and 4 at 4.14 Å)", "Eu": "6 Br (4 at 2.91 and 2 at 2.97 Å) [EuBr₆ octahedron]", "Br1": "2 Eu at 2.91 Å (180° apart) and 4 Cs at 3.84 Å", "Br2": "1 Eu at 2.97 Å and 5 Cs (1 at 3.51 and 4 at 4.14 Å)"}, "lowest_mixture_of_other_formulas": [{"formula": "CsEu2Br5", "space_group": "P2_1/c", "share_of_atoms": 0.571, "formation_energy_eV_per_atom": -2.291, "structure_is_by_analogy": true}, {"formula": "CsBr", "space_group": "Pm-3m", "share_of_atoms": 0.429, "formation_energy_eV_per_atom": -2.06, "structure_is_from": "the Materials Project"}], "energy_above_that_mixture_meV_per_atom": 41}, "notes_on_the_results": {"notes": ["Through its 6 Br, Eu shares corners with 4 Eu (Eu–Br–Eu 180°). That count leaves out Cs.", "The relaxed crystal is itself among the listed phases, one built by analogy with a form of Cs₂CaBr₄.", "The magnetic order is undecided, since the lowest states are too close to rank with confidence.", "The band gap is direct, at Γ. Both edges of the gap belong to the majority spin. r²SCAN puts europium's filled 4f states too high, so the real gap may be much wider than r²SCAN's."], "on_the_method": {"known_error": "On compounds with a large volume per atom in our tests, it missed measured formation enthalpies by 0.06 eV per atom and volumes by 1.7% on average. Its competing phases and elements may have used any of our builds. Put on one zero, their energies agreed within 0.13 meV per atom in nine of ten, but about one magnetic run in fifty ended in another state."}}, "run_times": {"relaxation_and_ground_state": ["r²SCAN+rVV10 single point, 5 runs (spin-polarised): from 7 s (7 atoms, 32 k-points, light settings) to 13 s (7 atoms, 32 k-points) on 4 vCPUs (Intel Xeon), summing to 51 s.", "r²SCAN+rVV10 single point, 2 runs (spin-polarised, light settings): 10 s (14 atoms, 32 k-points) and 19 s (28 atoms, 16 k-points) on 16 vCPUs (Intel Xeon).", "r²SCAN+rVV10 relaxation, 4 runs (spin-polarised): from 13 s (7 atoms, 75 k-points, 6 steps) to 73 s (28 atoms, 36 k-points, 2 steps) on 16 vCPUs (Intel Xeon), summing to 1.9 min.", "r²SCAN+rVV10 single point with band energies (7 atoms, 147 k-points, bands at 40 k-points, spin-polarised): 8 s on 16 vCPUs (AMD EPYC).", "r²SCAN+rVV10 single point with band energies (7 atoms, 147 k-points, bands at 4 k-points, spin-polarised): 20 s on 4 vCPUs (Intel Xeon).", "Together these used 46 vCPU-minutes."]}}